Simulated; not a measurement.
{"formula": "Mg8Pt2Au", "space_group": "Immm", "property": "Mössbauer parameters", "of": {"nucleus": "197Au"}, "method": {"name": "r²SCAN", "program": "dft", "known_error": "Those of linear gold(I) were 11 to 38% too small, and those of square-planar gold(III) up to 1.9 mm/s off, most of all where the measured one is near zero."}, "notes": ["Spin–orbit coupling is left out, which can move the gradients at and beside Pt and Au. In our tests it moved some heavy elements' by next to nothing, and Bi's in Bi₂Se₃ by over half.", "Where the asymmetry is near 1, the signs and Vzz's axis say little.", "The line was fitted to shifts from −1.47 to +2.45 mm/s, so one outside that range may be further off."], "values": {"sites": {"Au": {"isomer_shift_mm_per_s": null, "quadrupole_splitting_mm_per_s": 1.68, "Vzz_1e21_V_per_m2": 13.8, "asymmetry": 0.99}}}, "structure": {"cell": {"a": 4.404, "b": 7.261, "c": 12.701}, "sites": [["Mg", "4g", 0, 0.3087, 0], ["Mg", "4i", 0, 0, 0.1489], ["Mg", "8l", 0, 0.2186, 0.3398], ["Pt", "4j", 0.5, 0, 0.3117], ["Au", "2b", 0, 0.5, 0.5]], "relaxed_in": "r²SCAN", "starting_structure": "a calculated one from the Alexandria database"}, "ground_state": {"method": "r²SCAN", "program": "dft", "energy_above_hull_meV_per_atom": 29, "magnetic_order": "none"}, "notes_on_the_results": {"notes": ["The parameters are for atoms at rest. Velocities are for the γ ray of 77.3 keV. The splitting has the sign of eQVzz, for the ground level's tabulated quadrupole moment Q of +547 mb (Stone, IAEA, INDC(NDS)-0833, 2021).", "At Au the isomer shift comes out as +4.73 mm/s.", "At Au the asymmetry is so near 1 that the quadrupole splitting and Vzz have no sign.", "By Löwdin's projections in the DFT code, Au's d orbitals hold 9.81 electrons, and dxy + dx²−y² − (dxz + dyz)/2 − dz² is 0.00, with z along the axis of Vzz. These counts move charge from anions to cations, so they compare only between sites with like neighbours, and to about 0.03 electron. A positive imbalance makes Vzz more positive, but uneven p orbitals, which aren't counted, often outweigh it.", "The isomer shift is against a source in Pt, from the density at the nucleus by a straight line that is fitted to the measured shifts of 12 sites. It misses those by nearly a fifth of their range, so the shift isn't given as a value."]}, "run_times": {"this_property": ["r²SCAN single point with electric field gradients (11 atoms, 960 k-points): 77 s on 4 vCPUs (Intel Xeon).", "r²SCAN single point with electric field gradients on a coarser k-mesh as a check (11 atoms, 480 k-points): 62 s on 4 vCPUs (Intel Xeon).", "r²SCAN single point (11 atoms, 480 k-points): 60 s on 4 vCPUs (Intel Xeon).", "Together these used 13 vCPU-minutes."]}}